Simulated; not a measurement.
{"formula": "NiPd3Zn", "space_group": "C2/c", "property": "magnetocrystalline anisotropy and orbital moments", "method": {"name": "r²SCAN with spin–orbit coupling, in the projected form, by second variation, summed by tetrahedra", "program": "dft", "known_error": "On 20 ferromagnetic metals in our tests, given their measured structures and orders, it had the measured easy direction for 16 and the anisotropy constant within a factor of two for 10, but another order can reverse its sign. r²SCAN has no unique form for spins that can tilt. On 60 random magnets with small cells, in the DFT code but with smearing, older PAW data and coarser k-meshes, the spin–orbit part in its multicollinear form, which we trust less, differed from the projected form's by a median of 21%, and had the other sign for 6. In the projected form, second variation came within 10% of self-consistent runs for 56 of the 58 of those that had both."}, "notes": ["The anisotropy field is 2K/M, the magnetic hardness is √(K/μ₀M²), and the bound on the energy product is for a coercivity as large as that field.", "The anisotropy is for 0 K, and includes the dipolar energy. We haven't tested the orbital moments against measurements.", "An element's sites are numbered as they come in the structure.", "The remaining notes are on the crystal's structure and ground state.", "r²SCAN can give a metal moments that are too large, or that the real one lacks, and can choose the wrong order."], "caution": "Some of these results are doubtful; see the notes after them.", "structure": {"cell": {"a": 4.48, "b": 14.137, "c": 4.472, "beta": 102.6}, "sites": [["Ni", "4e", 0, 0.1492, 0.25], ["Pd", "4e", 0, 0.5579, 0.25], ["Pd", "4e", 0, 0.7519, 0.25], ["Pd", "4e", 0, 0.9447, 0.25], ["Zn", "4e", 0, 0.3485, 0.25]], "relaxed_in": "r²SCAN", "starting_structure": "a calculated one from the Alexandria database"}, "values": {"anisotropy_constant_MJ_per_m3": 0.22, "anisotropy_energy_meV_per_magnetic_atom": 0.096, "easy_axis": "[2 0 −3]", "hard_axis": "[1 0 0.77]", "direction_is_clear_of_the_k_point_error": true, "anisotropy_field_T": 2.6, "magnetic_hardness_parameter": 2.46, "bound_on_the_energy_product_kJ_per_m3": 9, "spin_magnetisation_T": 0.22, "orbital_moments_μB": {"spins along [2 0 −3]": {"Ni": 0.074, "Pd1": 0.012, "Pd2": 0.012, "Pd3": 0.012}, "spins along b": {"Ni": 0.075, "Pd1": 0.014, "Pd2": 0.011, "Pd3": 0.009}}}, "ground_state": {"method": "r²SCAN", "program": "dft", "energy_above_hull_meV_per_atom": 60, "magnetic_order": "ferromagnetic"}, "notes_on_the_results": {"notes": ["Spin–orbit coupling is added to the collinear state by second variation. In r²SCAN the spin moments within atomic spheres are Ni 1.02, Pd1 0.11, Pd2 0.13, Pd3 0.13 μB.", "The easiest direction is [2 0 −3]. Spins along b cost 0.096 meV per magnetic atom more, and along [1 0 0.77], the hardest, 0.190. The barrier between the first two is K = 0.224 MJ/m³, to within about 0.059 from the k-points and how they are summed.", "In meV per magnetic atom, the energy along b less that along [2 0 −3] is made of +0.045 from spin–orbit coupling in second variation with smearing, +0.051 from removing the smearing and +0.000 from the dipolar fields between the atoms (without a sample's shape). Half the change in each element's spin–orbit energy is Ni +0.152, Pd −0.098, Zn −0.003. That splits what two elements cause together equally between them, and would add up to the first part if second order were exact. The shares leave out what removing the smearing adds, so they are at best a rough guide to which element causes the anisotropy.", "Orbital moments are means over a site's atoms, projected on orthogonalised (Löwdin) atomic orbitals, in second variation, and positive where parallel to the atom's spin.", "The elements' parts nearly cancel, so second variation may be far off a self-consistent result.", "The dipolar part is summed over the spin density of the run without spin–orbit coupling. It leaves out each atom's field on itself, taking an atom to be all the points that lie nearest to it.", "In its projected form, r²SCAN sees the spin density only along the direction that is being tested, so a tilt of the spins away from that direction has no exchange field.", "The finest k-mesh has 2,560 points. The directions' energies are summed on it by tetrahedra, which have no smearing but converge more slowly with the k-mesh. The density, the spin and orbital moments and the elements' shares have a Gaussian smearing of 0.1 eV. The PAW data and the cutoff, of 528 eV, are the defaults of the DFT code."]}, "run_times": {"this_property": ["r²SCAN single point (10 atoms, 320 k-points, spin-polarised): 66 s on 8 vCPUs (Intel Xeon).", "NumPy and SciPy, dipolar sum over the spin density: 7 s on 8 vCPUs (Intel Xeon).", "r²SCAN single point with force-theorem magnetic anisotropy, continued from the converged state (10 atoms, 320 k-points, 2,560-point k-mesh for the non-self-consistent bands, spin-polarised): 11 min on 8 vCPUs (Intel Xeon).", "Together these used 95 vCPU-minutes."]}}